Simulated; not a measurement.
{"formula": "Ru3Ir5", "space_group": "Pmm2", "property": "orbital make-up of the electronic states", "method": {"name": "r²SCAN, with Löwdin's projections of the states", "program": "our DFT code", "known_error": "In our tests on 61 crystals, our DFT code and VASP agreed within 0.05 eV on a centre and 1 point on a share nine times in ten, but another choice of orbitals often changes a share by 10 to 60% of itself, and typically moves a centre by 0.1 eV, or by 0.3 for an early metal's d and 0.7 for a metal's p."}, "notes": ["Our DFT code projects the states on free atoms' orbitals, made orthogonal by Löwdin's method, and our own script averages over energy, so counts and shares are approximate.", "A shell's centre is the mean energy of the middle 80% of its filled states, over all its element's atoms, and its marks are the means around their 10% and 90% points. Its count includes its share of the bonds, so a formally empty shell has one too.", "Energies are from the Fermi level, and states are counted down to −12 eV. A shell may have gaps between its marks, so its centre is a mean and needn't be a level. Weight in a distant band can pull a mark far out, and the centre too.", "Densities of states are of both spins, and are converged to about 5%, except beside narrow peaks and in dips. Those at the Fermi level are averaged over about 0.1 eV, so beside a steep edge they take in its tail.", "The rest of the states lies in shells that aren't named, such as most elements' outer s, or in no orbital, as between the atoms. Most metals' empty p shells aren't projected on, so their neighbours' counts and shares take in part of that weight.", "These states are calculated without spin–orbit coupling, which would split Ir 5d."], "caution": "The crystal's structure or ground state is in some doubt; see the notes after the results.", "structure": {"cell": {"a": 2.724, "b": 4.332, "c": 9.463}, "sites": [["Ru", "1a", 0, 0, 0], ["Ru", "1b", 0, 0.5, 0.1614], ["Ru", "1c", 0.5, 0, 0.2431], ["Ir", "1a", 0, 0, 0.4931], ["Ir", "1b", 0, 0.5, 0.6626], ["Ir", "1c", 0.5, 0, 0.7484], ["Ir", "1d", 0.5, 0.5, 0.4078], ["Ir", "1d", 0.5, 0.5, 0.9166]], "relaxed_in": "r²SCAN", "starting_structure": "a calculated one from the Alexandria database"}, "values": {"filled_shells": {"Ru 4d": {"electrons_per_atom": 7.1, "centre_eV": -3.51, "lower_mark_eV": -6.2, "upper_mark_eV": -1.0}, "Ir 5d": {"electrons_per_atom": 7.8, "centre_eV": -4.15, "lower_mark_eV": -7.0, "upper_mark_eV": -1.1}}, "states_at_the_fermi_level_per_eV_per_atom": 0.93, "mean_states_per_eV_per_atom_in_ranges_from_the_fermi_level": {"−1.5 to 0 eV": 0.78, "−0.3 to 0 eV": 0.81, "0 to 0.3 eV": 1.07, "0 to 1.5 eV": 1.3}, "shares_at_the_fermi_level_percent": {"Ir 5d": 59, "Ru 4d": 36, "the rest": 5}, "states_at_the_fermi_level_per_eV_per_atom_of_its_element": {"Ru 4d": 0.9, "Ir 5d": 0.87}}, "ground_state": {"method": "r²SCAN", "program": "our DFT code", "energy_above_hull_meV_per_atom": 47, "magnetic_order": "none"}, "notes_on_the_results": {"notes": ["Within 1.5 eV of the Fermi level the density of states, per eV and atom and averaged over about 0.1 eV, is highest (1.69) at +0.95 eV. It stays above half of that from −0.08 to +1.38 eV. Within 1.5 eV of the Fermi level it is lowest (0.44) at the upper end of that range.", "The remaining notes are on the crystal's structure and ground state.", "Another structure of this formula, one from Alexandria in space group I-4m2, lies 36 meV per atom below the crystal."]}, "run_times": {"this_property": ["Our DFT code, r²SCAN single point with density of states (8 atoms, 416 k-points, 2,520-point k-mesh for the density of states): 80 s on 16 vCPUs (Intel Xeon)."]}}